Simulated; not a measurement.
{"formula": "Tb3CuSiSe7", "space_group": "P6_3", "property": "point defect", "of": {"defect": "Mg on Tb's site"}, "method": {"name": "HSE06 supercell at one k-point, with the atoms held where r²SCAN left them after a search in PBEsol, and corrected for its size", "program": "VASP 6.6.1, with our DFT code for the band gap and the permittivities, and pydefect 0.10.1 for the correction", "known_error": "Only two deep acceptors' levels were checked, which were 0.06 and 0.13 eV deeper than measured; it binds localised holes less deeply than our study in r²SCAN, by up to 2 eV in the widest gaps."}, "notes": ["Charges from +1 to −1 were calculated, in a supercell of 48 atoms whose images lie 10.3 Å apart. There, at one mean-value k-point, away from Γ, VASP relaxed nine defect structures with PBEsol, and then, with r²SCAN, the best at each charge that the defect held. A relaxation stops, often at its first step in the second functional, once it is predicted to gain under 4 meV more in the first or 8 meV in the second, and that gain is counted. One that runs out of steps may have up to 50 meV left. The size correction (after Kumagai and Oba) uses a static permittivity of 15.8 to 17.4 by axis.", "Only the nearest neighbours are listed, so longer bonds may be left out.", "The remaining notes are on the crystal's structure and ground state.", "Tb is calculated as trivalent, with its 4f electrons held in the core, so their moment and levels are left out. Its PAW file is pslibrary's, regenerated with an added f projector that was set by agreement with VASP.", "r²SCAN puts Cu's and Ag's filled d levels too high, so such a compound's gap is typically 0.6 to 1.1 eV too narrow, and can close."], "caution": "Some of these results are doubtful; see the notes after them.", "structure": {"cell": {"a": 10.329, "c": 6.017}, "sites": [["Tb", "6c", 0.1328, 0.3562, 0], ["Cu", "2a", 0, 0, 0.452], ["Si", "2b", "1/3", "2/3", 0.5903], ["Se", "2b", "1/3", "2/3", 0.2162], ["Se", "6c", 0.0985, 0.2595, 0.468], ["Se", "6c", 0.1017, 0.5794, 0.7425]], "relaxed_in": "r²SCAN", "starting_structure": "a calculated one from the Materials Project"}, "values": {"host_band_gap_eV": 2.35, "stable_charges": [0, -1], "further_charges_may_be_stable": true, "transition_levels": [{"charges": "0/-1", "above_valence_band_eV": null, "below_conduction_band_eV": null}]}, "ground_state": {"method": "r²SCAN", "program": "our DFT code", "energy_above_hull_meV_per_atom": 0, "magnetic_order_without_4f_moments": "none"}, "notes_on_the_results": {"notes": ["VASP then ran HSE06 on three of the defect's structures and on the perfect cell, with the atoms held. Those are the states that were stable in r²SCAN or might become so, and the hybrid hasn't tested any other charge. The valence-band top is the perfect cell's highest level, moved by r²SCAN's step from its k-point to the true top, and the gap of 2.4 eV is HSE06's by our DFT code. The 4f electrons of Tb are held in the core, so any band edge, level or trapping that they would bring is left out.", "As the Fermi level rises through the gap, the defect's charge goes from 0 to −1. (0/−1) isn't settled: at a charge of 0, the study in r²SCAN, with self-interaction taken out, traps its hole, and the hybrid binds it less than that study does, and by under 0.6 eV if at all, on a structure from that study. It isn't known whether the defect can turn positive.", "Counting from the valence-band top, the study from r²SCAN's energies, in the same gap, has (0/−1) at 0.43 eV. That study's energy at a charge of 0 isn't plain r²SCAN's, whose self-interaction tends to spread a carrier. The trapped hole's energy is taken from its orbital, as calculated in the same structure without that carrier.", "At a charge of −1, it has 5 Se at 2.74 to 2.83 Å and 1 Cu at 3.04 Å, where Tb had 8 Se at 2.87 to 3.32 Å and 1 Cu at 3.23 Å (of which 3 Se are now 3.48 to 3.63 Å away), and lies 0.6 Å off the site.", "With self-interaction taken out, the study in r²SCAN traps a hole 0.43 eV from the valence-band top, at a charge of 0. Methods can differ by half an eV or more on such a carrier, even on one structure.", "These further numbers aren't settled. A state at a charge of 0 isn't counted, since a carrier is bound less than in r²SCAN with its self-interaction taken out. If it is counted, then by HSE06's own states, at 0 and −1, (0/−1) lies 0.29 eV above the valence-band top.", "No starting structure put a second hole into the first one's distortion, so a state with two may lie lower than any here, which would deepen its level or add one."]}, "run_times": {"this_property": ["Our DFT code, r²SCAN single point (24 atoms, 36 k-points): 37 s on 4 vCPUs (Intel Xeon).", "Our DFT code, HSE06 single point with band energies (24 atoms, 36 k-points, bands at 2 k-points): 7.5 min on 32 vCPUs (Intel Xeon).", "Our DFT code, r²SCAN single point with band energies (24 atoms, 45 k-points, bands at 4 k-points): 41 s on 4 vCPUs (Intel Xeon).", "Our DFT code, r²SCAN DFPT Γ-point phonons, permittivity and Born charges with their ground state (24 atoms, 45 k-points, 288-point k-mesh for the field's response in a reduced basis): 69 min on 16 vCPUs (AMD EPYC).", "pydefect, finite-size charge corrections, 23 runs: 2 to 4 s each on 4 vCPUs, summing to 80 s.", "Its runs, timed or not, include those on the perfect crystal, and the semilocal search for the defect's structures."]}}